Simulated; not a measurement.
{"formula": "La3WO7", "space_group": "P2_1/m", "property": "orbital make-up of the electronic states", "method": {"name": "r²SCAN+U (U = 3 eV on W), with Löwdin's projections of the states", "program": "our DFT code", "known_error": "In our tests on eleven compounds of Cr to Ni, VASP's U, which acts on other orbitals than our DFT code's, gave the d states 1 to 9 points more of the valence edge, in one made the lowest empty state another band's, and moved the d states' centre up by up to 0.4 eV and the anion's p down by up to 0.6 in the five where those were compared, while another choice of orbitals often changes a share by 10 to 60% of itself."}, "notes": ["Our DFT code projects the states on free atoms' orbitals, made orthogonal by Löwdin's method, and our own script averages over energy, so counts and shares are approximate.", "A shell's centre is the mean energy of the middle 80% of its filled states, over all its element's atoms, and its marks are the means around their 10% and 90% points. Its count includes its share of the bonds, so a formally empty shell has one too.", "What a shell has below the lowest energy that is counted, as in the 2s bands of N, O and F, is left out, so its count can be short.", "Energies are from the valence-band top, and states are counted down to −12 eV. A shell may have gaps between its marks, so its centre is a mean and needn't be a level. Weight in a distant band can pull a mark far out, and the centre too.", "The U lowers the filled states of the shell that it acts on and raises the empty ones, so these figures depend on its size.", "The shares of the highest filled and the lowest empty state are means over any states that are degenerate with them. Those within 0.3 eV can differ, since a flatter band nearby can outweigh that state.", "The rest of the states lies in shells that aren't named, such as most elements' outer s, or in no orbital, as between the atoms. Most metals' empty p shells aren't projected on, so their neighbours' counts and shares take in part of that weight.", "The d shell of La is wide enough to take in part of the neighbours' states, so its weight in the filled states can be too high.", "The f shell of La is empty in the free atom, so its count is mixed in from other states, and its weight in the filled states depends much on the projection.", "r²SCAN puts the empty f levels of La too low, so their share of the lowest empty states can be too high.", "These states are calculated without spin–orbit coupling, which would split W 5d.", "The remaining notes are on the crystal's structure and ground state.", "The gap in r²SCAN+U may be too narrow, but a U on Mo or W can also open a gap in a crystal that is really a metal.", "The magnetic orders were compared without spin–orbit coupling, which is strong on W, and can change which is lowest.", "r²SCAN+U can choose the wrong magnetic order, or give one to a crystal that really has none.", "A U can give moments to a compound with one d electron that really has none, as it does the metal SrVO₃, and VO₂, whose ions really pair.", "With a U, an order of the d orbitals can distort a crystal far more than it really does."], "caution": "The crystal's structure or ground state is in some doubt; see the notes after the results.", "values": {"filled_shells": {"La 5d": {"electrons_per_atom": 1.1, "centre_eV": -4.17, "lower_mark_eV": -5.8, "upper_mark_eV": -2.8}, "La 4f": {"electrons_per_atom": 0.2, "centre_eV": -3.14, "lower_mark_eV": -4.7, "upper_mark_eV": -2.4}, "W 5d": {"electrons_per_atom": 3.2, "centre_eV": -5.1, "lower_mark_eV": -6.7, "upper_mark_eV": -0.4}, "O 2p": {"electrons_per_atom": 4.8, "centre_eV": -3.81, "lower_mark_eV": -5.9, "upper_mark_eV": -2.5}}, "shares_within_0.3_eV_of_the_valence_band_top_percent": {"W 5d": 50, "O 2p": 41, "La 5d": 4, "La 4f": 2, "the rest": 3}, "shares_within_0.3_eV_of_the_conduction_band_bottom_percent": {"W 5d": 66, "O 2p": 19, "La 5d": 9, "La 4f": 4, "the rest": 2}, "shares_of_the_highest_filled_state_percent": {"W 5d": 49, "O 2p": 42, "La 5d": 4, "La 4f": 2, "the rest": 3}, "shares_of_the_lowest_empty_state_percent": {"W 5d": 72, "O 2p": 16, "La 5d": 6, "La 4f": 5, "the rest": 1}}, "structure": {"cell": {"a": 6.674, "b": 7.773, "c": 6.779, "beta": 111.59}, "sites": [["La", "2a", 0, 0, 0], ["La", "2e", 0.0828, 0.25, 0.5278], ["La", "2e", 0.5269, 0.25, 0.0772], ["W", "2d", 0.5, 0, 0.5], ["O", "2e", 0.1501, 0.25, 0.8885], ["O", "2e", 0.4281, 0.25, 0.4345], ["O", "2e", 0.9023, 0.25, 0.1631], ["O", "4f", 0.2007, 0.538, 0.4503], ["O", "4f", 0.4269, 0.5329, 0.1839]], "relaxed_in": "r²SCAN+U (U = 3 eV on W)", "starting_structure": "a calculated one from the Alexandria database"}, "ground_state": {"method": "r²SCAN+U", "program": "our DFT code", "energy_above_hull_meV_per_atom": 10, "magnetic_order": "antiferromagnetic"}, "notes_on_the_results": {"notes": ["The remaining notes are on the crystal's structure and ground state.", "The crystal's relaxation began in space group Cmcm with 22 atoms in the primitive cell, and didn't keep that symmetry.", "The lowest calculated mixture of competing phases rests on the fitted energy of W, with which that metal's compounds are usually off by 0.1 eV for each of its atoms, and seldom by over 0.3. Alloys and other metal-rich compounds of W are left out in r²SCAN+U, and one of them might lower the mixture.", "The electrons with a U may settle in several states, and this is the lowest that a search found in this cell."]}, "run_times": {"this_property": ["Our DFT code, r²SCAN+U single point with density of states (22 atoms, 4×4×4 k-mesh, 567-point k-mesh for the density of states, spin-polarised): 3.1 min on 16 vCPUs (AMD EPYC)."]}}